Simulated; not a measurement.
{"formula": "NdMg2Cu9", "space_group": "P6_3/mmc", "property": "Bader charges", "method": {"name": "r²SCAN, with Bader's analysis of the density", "program": "our DFT code", "known_error": "In our tests on ten compounds of lanthanides with 4f in the core, our DFT code's charge on the lanthanide was 0.03 to 0.08 e higher than VASP's, and no other element's differed by more."}, "notes": ["Sites are numbered by element in the order of the structure's list, and are given only where an element's atoms differ by 0.05 e or more.", "A Bader charge is not an oxidation state: in a salt it's usually smaller, and in an alloy it also counts how the atoms share the space.", "Our own script averages the atoms' charges, and gives any maximum of the density on a bond between two like atoms of a non-metal or metalloid to those atoms.", "Electrons between the atoms, as in an electride, count as an atom's unless the density has a maximum there.", "The remaining notes are on the crystal's structure and ground state.", "Nd is calculated as trivalent, with its 4f electrons held in the core, so their moment and levels are left out. Its PAW file is pslibrary's, regenerated with an added f projector that was set by agreement with VASP."], "values": {"mean_charges_e": {"Nd": 1.49, "Mg": 1.55, "Cu": -0.51}, "charges_of_unlike_sites_e": {"Cu1": -0.72, "Cu2": -0.31, "Cu3": -0.31, "Cu4": -0.54}, "mean_basin_volumes_Å3": {"Nd": 18.6, "Mg": 6.4, "Cu": 15.9}}, "structure": {"cell": {"a": 5.007, "c": 16.052}, "sites": [["Nd", "2c", "1/3", "2/3", 0.25], ["Mg", "4f", "1/3", "2/3", 0.0311], ["Cu", "2a", 0, 0, 0], ["Cu", "2b", 0, 0, 0.25], ["Cu", "2d", "1/3", "2/3", 0.75], ["Cu", "12k", 0.1678, 0.3356, 0.6226]], "relaxed_in": "r²SCAN", "starting_structure": "a calculated one from the Materials Project"}, "ground_state": {"method": "r²SCAN", "program": "our DFT code", "energy_above_hull_meV_per_atom": 0, "magnetic_order_without_4f_moments": "none"}, "run_times": {"this_property": ["Our DFT code, r²SCAN single point with Bader charges (24 atoms, 400 k-points): 28 s on 16 vCPUs (AMD EPYC)."]}}